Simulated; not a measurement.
{"formula": "Cu3Fe2(SeO3)6", "space_group": "P2_1/c", "property": "effective masses", "method": {"name": "r²SCAN+U without spin–orbit coupling or phonons, as the bare bands' conductivity masses, averaged over each edge's carriers at 300 K", "program": "The DFT code and BoltzTraP2 26.3.1"}, "notes": ["A carrier's mass is the harmonic mean over directions.", "The distance to the next band is the least at one k-point, among the states within 0.1 eV of the edge.", "The moments are held in their order, which a real crystal may have lost at 300 K. Another order, even of nearly the same energy, can halve or double a heavy mass.", "Values are capped at 50 mₑ. A heavier mass is only rough, and the interpolation's noise can make it far too light.", "These masses can depend strongly on the U, and with the same U two codes differed by a quarter in one of our tests. Real carriers in such a crystal may hop as small polarons, which are left out.", "Coordinates of k are in the reciprocal axes of the conventional cell.", "The remaining notes are on the crystal's structure and ground state.", "r²SCAN+U can choose the wrong magnetic order, or give one to a crystal that really has none."], "caution": "Some of these results are doubtful; see the notes after them.", "structure": {"cell": {"a": 12.459, "b": 8.23, "c": 7.653, "beta": 96}, "sites": [["Cu", "2a", 0, 0, 0], ["Cu", "4e", 0.1195, 0.1279, 0.3637], ["Fe", "4e", 0.3239, 0.5065, 0.1314], ["Se", "4e", 0.1048, 0.6894, 0.1869], ["Se", "4e", 0.284, 0.0978, 0.0525], ["Se", "4e", 0.4562, 0.6993, 0.8586], ["O", "4e", -0.0029, 0.7321, 0.5452], ["O", "4e", 0.0165, 0.5389, 0.2477], ["O", "4e", 0.1773, 0.0341, 0.1553], ["O", "4e", 0.1719, 0.5942, 0.0367], ["O", "4e", 0.2473, 0.0131, 0.8541], ["O", "4e", 0.2475, 0.1997, 0.5076], ["O", "4e", 0.3689, 0.7342, 0.1872], ["O", "4e", 0.3886, 0.5281, 0.9091], ["O", "4e", 0.4449, 0.1145, 0.7533]], "relaxed_in": "r²SCAN+U (U = 2.5 eV on Fe)", "starting_structure": "a measured one from the Crystallography Open Database"}, "values": {"electron_mass_mₑ": "over 50", "electron_masses_by_direction_mₑ": {"at 2° from c": "over 50", "along b": "over 50", "at 2° from the normal to the bc plane": "over 50"}, "electron_density_of_states_mass_mₑ": 20, "effective_density_of_conduction_states_at_300_K_per_cm3": 2.3e+21, "conduction_bottom_at": "zone-boundary point k = (0.5, 0.5, −0.5)", "distance_to_the_next_conduction_band_of_its_spin_eV": 0.0, "hole_mass_mₑ": 33, "hole_masses_by_direction_mₑ": {"along b": 17, "along c": 50, "normal to the bc plane": "over 50"}, "hole_density_of_states_mass_mₑ": 10, "effective_density_of_valence_states_at_300_K_per_cm3": 7.9e+20, "valence_top_at": "zone-boundary point k = (0, 0.5, 0.5)", "distance_to_the_next_valence_band_of_its_spin_eV": 0.12}, "ground_state": {"method": "r²SCAN+U", "program": "dft", "energy_above_hull_meV_per_atom": 0, "magnetic_order": "antiferromagnetic"}, "notes_on_the_results": {"notes": ["The conduction band comes within 0.02 eV of its bottom at the zone-boundary point k = (0, 0.5, 0.5) too.", "Electrons, whose edge lies at the zone-boundary point k = (0.5, 0.5, −0.5): 96 mₑ at 2° from c, 110 along b and 970 at 2° from the normal to the bc plane, with a harmonic mean of 140. Their band comes within 0.02 eV of that edge at the zone-boundary point k = (0, 0.5, 0.5), where the gap counts as direct. Their density-of-states mass, with all bands and valleys, is 20.5 mₑ. At the edge's own wavevector, the next band of its spin lies 0.05 eV higher. Among the states within 0.1 eV of the edge, that vertical distance falls to zero.", "Holes, whose edge lies at the zone-boundary point k = (0, 0.5, 0.5): 17.4 mₑ along b, 49.5 along c and 81 normal to the bc plane, with a harmonic mean of 33.3. Their density-of-states mass, with all bands and valleys, is 10.0 mₑ. At the edge's own wavevector, the next band of its spin lies 0.19 eV lower. Among the states within 0.1 eV of the edge, that vertical distance falls to about 0.12 eV.", "HSE06 puts the conduction bottom at Γ, so the electrons' masses may differ from these.", "HSE06 puts the valence top at Γ, so the holes' masses may differ from these.", "The gap of these bands, 1.32 eV, is well under HSE06's, 3.41, but HSE06 can overstate the gaps of such compounds, so either may be the nearer.", "The remaining notes are on the crystal's structure and ground state.", "The crystal has moments on Cu, which has no U, and in our tests on such compounds the gap in r²SCAN+U was typically a third of HSE06's."], "on_the_method": {"known_error": "We have no test on magnets or on bands as narrow as its electrons' and holes', whose masses depend strongly on the functional and the U, and whose real carriers often hop as small polarons."}}, "run_times": {"this_property": ["r²SCAN+U single point with band energies, 7 runs (58 atoms, 60 k-points, spin-polarised): from 73 s (bands at 1 k-point) to 6.8 min (bands at 160 k-points) on 16 vCPUs (AMD EPYC), summing to 27 min.", "BoltzTraP2, band interpolation and Boltzmann transport (58 atoms, 22 bands, 44 irreducible k-points): 5 s on 4 vCPUs (AMD EPYC).", "Together these used 7.3 vCPU-hours."]}}